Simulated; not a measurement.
{"formula": "Zr3FeC", "space_group": "Cmcm", "property": "magnetic ordering temperature, exchange couplings and magnons", "method": {"name": "r²SCAN linear response, with a classical Monte Carlo", "program": "The DFT code and UppASD 6.0.2"}, "notes": ["The spins are turned slightly, with all the electrons free to relax, and the energy is mapped on E = −Σ J e·e over pairs of unit vectors, so a positive J favours parallel spins.", "The Curie–Weiss temperature is much rougher than an ordering temperature, and can have the wrong sign where couplings compete.", "A coupling's neighbours are the number of such pairs that an atom of its first site has, on average.", "An element's sites are numbered as they come in the structure.", "The remaining notes are on the crystal's structure and ground state.", "r²SCAN puts the magnetic metals Cr, Fe and Co too low in energy beside many of their compounds, so one that has been made can seem unstable, most of all where that element is among its competing phases.", "r²SCAN can give a metal moments that are too large, or that the real one lacks, and can choose the wrong order."], "caution": "Some of these results are doubtful; see the notes after them.", "structure": {"cell": {"a": 3.334, "b": 11.626, "c": 8.889}, "sites": [["Zr", "4c", 0, 0.0597, 0.25], ["Zr", "8f", 0, 0.3697, 0.0577], ["Fe", "4c", 0, 0.7427, 0.25], ["C", "4a", 0, 0, 0]], "relaxed_in": "r²SCAN", "starting_structure": "a calculated one from the Open Quantum Materials Database"}, "values": {"neel_temperature_K": 387, "mean_field_temperature_K": 507, "curie_weiss_temperature_K": -0.24, "model_keeps_the_order": true, "magnon_bandwidth_meV": 186, "fastest_magnon_speed_km_per_s": 49, "mean_spins_with_what_they_induce_μB": {"Fe": 1.99}, "chief_couplings": [{"pair": "Fe–Fe", "distance_Å": 3.33, "neighbours": 2, "spins": "parallel", "J_meV": 22.2}, {"pair": "Fe–Fe", "distance_Å": 4.75, "neighbours": 4, "spins": "opposed", "J_meV": -8.6}, {"pair": "Fe–Fe", "distance_Å": 6.05, "neighbours": 4, "spins": "parallel", "J_meV": -3.5}, {"pair": "Fe–Fe", "distance_Å": 6.67, "neighbours": 2, "spins": "parallel", "J_meV": 9.5}, {"pair": "Fe–Fe", "distance_Å": 7.18, "neighbours": 2, "spins": "opposed", "J_meV": -6.0}, {"pair": "Fe–Fe", "distance_Å": 7.67, "neighbours": 4, "spins": "parallel", "J_meV": 3.6}, {"pair": "Fe–Fe", "distance_Å": 8.16, "neighbours": 4, "spins": "opposed", "J_meV": -4.4}]}, "ground_state": {"method": "r²SCAN", "program": "dft", "energy_above_hull_meV_per_atom": 115, "magnetic_order": "antiferromagnetic"}, "notes_on_the_results": {"notes": ["In this calculation it is a metal. The moment on Zr1 (0.39 μB) counts as induced, and not as a spin. Induced moments are by Hirshfeld's partitioning.", "All of one atom's couplings add up to: Fe +131 meV. In such a sum each counts as positive where it favours this order. The model fades them out between 12 and 24 Å, and each sum is of the faded ones, though the chief couplings are given whole. In the model, parallel spins lie 66 meV per spin above this order, with the structure held.", "In the model this order is stable against every small turn, so no spiral, canting or other order lies lower.", "In one direction its order has next to no stiffness, since its layers or chains are hardly coupled or since couplings cancel, and a lone layer or chain of such spins never quite orders. So the Monte Carlo's figure is only an estimate: the temperature at which the order spreads across the finite sample that was simulated, or across one of its layers. Whether and where the real crystal orders would depend on its anisotropy and on quantum fluctuations, which are left out.", "The magnons are from linear spin-wave theory without anisotropy. The long waves' speed in the slowest direction couldn't be settled. The higher magnons would be broadened by the electrons' spin flips.", "The response is on a k-mesh of 648 points, with a smearing of 0.1 eV.", "A metal's distant couplings converge slowly. In our test on 142 metals of up to 16 atoms, by the force theorem, a k-mesh 1.5 times as fine, with the couplings faded out by 36 Å, changed the mean-field temperature by a median 1%. It changed those stiffnesses and magnon speeds that we would give as values by a median 3%, and one in ten by over 14%, and it reversed the order's stability against small turns in 9 of the metals."]}, "run_times": {"this_property": ["r²SCAN single point (10 atoms, 96 k-points, spin-polarised, light settings): 20 s on 4 vCPUs (Intel Xeon).", "r²SCAN single point with exchange couplings (10 atoms, 648 k-points, spin-polarised): 16 min on 16 vCPUs (Intel Xeon).", "UppASD, classical Heisenberg Monte Carlo temperature scan with the model's ground state and spin waves (2 spins and 662 couplings per cell, supercells of some thousands of spins): 5.7 min on 2 vCPUs (AMD EPYC).", "Together these used 4.4 vCPU-hours."]}}